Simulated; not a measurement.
{"series": "Sharp joins with Si-terminated NiSi2(111)", "what_changes": "the other conductor, and with it the match of the lattices", "about": "These values are gathered from the members' own records, and the series may have further members that aren't given here. A pair of members is compared in the methods that have both. The methods disagree on it if two put it in opposite orders, each by more than any stated margin, and it's otherwise too close to tell if one is within that margin. Signs are counted likewise. A percentage is null where the mean size is within the margin. Agreement between methods doesn't show that they're right.", "quantities": [{"quantity": "the specific resistance at 300 K, in fΩ m²"}, {"quantity": "the work of adhesion (the least, where several interfaces were parted), in J/m²", "methods_and_checks": ["Plane-wave DFT, at 0 K, with the other methods as single points. Works of adhesion missed our lab check, on 12 similar pairs, nearly all with Cu. Clean cells at 0 K differed from the measurements, most of which were made hot, by 99% of their size on average (10 too high)."], "members": [{"member": "Al(111)", "note": "13:7 cells of Al:NiSi2, with their closest rows 5° apart and strains of up to 0.5%.", "r²SCAN": 1.49, "PBEsol": 1.67, "RPBE": 1.22}, {"member": "Al-terminated CuAl2(110)", "note": "4:7 cells of CuAl2:NiSi2, with their closest rows 9° apart and strains of up to 2.5%.", "r²SCAN": 1.65, "PBEsol": 1.83, "RPBE": 1.22}, {"member": "Al3Sc(111)", "note": "3:7 cells of Al3Sc:NiSi2, with their closest rows 11° apart and strains of up to 0.3%.", "r²SCAN": 1.82, "PBEsol": 2.02, "RPBE": 1.48}, {"member": "C54 TiSi2(001)", "note": "7:12 cells of TiSi2:NiSi2, with their closest rows 18° apart and strains of up to 2.5%.", "r²SCAN": 1.93, "PBEsol": 2.17, "RPBE": 1.55}, {"member": "Co(0001)"}, {"member": "CoAl(110)"}, {"member": "Ir(111)", "note": "13:7 cells of Ir:NiSi2, with their closest rows 5° apart and strains of up to 1.4%.", "r²SCAN": 3.63, "PBEsol": 3.81, "RPBE": 2.97}, {"member": "IrAl(110)", "note": "8:8 cells of IrAl:NiSi2, with their closest rows 9° apart and strains of up to 1.6%.", "r²SCAN": 2.28, "PBEsol": 2.47, "RPBE": 1.82}, {"member": "Mo(110)", "note": "15:8 cells of Mo:NiSi2, with their closest rows 5° apart and strains of up to 1.7%.", "r²SCAN": 3.22, "PBEsol": 3.44, "RPBE": 2.7}, {"member": "MoSi2(110)", "note": "3:4 cells of MoSi2:NiSi2, with their closest rows 0° apart and strains of up to 1.5%.", "r²SCAN": 2.1, "PBEsol": 2.39, "RPBE": 1.76}, {"member": "NiAl(110)", "note": "12:11 cells of NiAl:NiSi2, with their closest rows 6° apart and strains of up to 1.8%.", "r²SCAN": 2.05, "PBEsol": 2.23, "RPBE": 1.61}, {"member": "NiSi(010)", "note": "4:9 cells of NiSi:NiSi2, with their closest rows 13° apart and strains of up to 1.7%.", "r²SCAN": 2.13, "PBEsol": 2.35, "RPBE": 1.64}, {"member": "Rh(111)", "note": "13:7 cells of Rh:NiSi2, with their closest rows 5° apart and strains of up to 2.0%.", "r²SCAN": 3.79, "PBEsol": 4.02, "RPBE": 3.13}, {"member": "RhAl(110)", "note": "8:8 cells of RhAl:NiSi2, with their closest rows 9° apart and strains of up to 1.4%.", "r²SCAN": 2.25, "PBEsol": 2.45, "RPBE": 1.79}, {"member": "Ru(0001)", "note": "13:7 cells of Ru:NiSi2, with their closest rows 5° apart and strains of up to 1.7%.", "r²SCAN": 3.6, "PBEsol": 3.85, "RPBE": 3.0}, {"member": "RuAl(110)", "note": "8:8 cells of RuAl:NiSi2, with their closest rows 9° apart and strains of up to 1.4%. The given form has 12 atoms added to the upper NiSi2's perfect face. That takes diffusion, so a real interface needn't reach it. The upper NiSi2 is Si-terminated as cut and when bare, but here its first layer is 4 Ni + 8 Si.", "r²SCAN": 3.21, "PBEsol": 3.36, "RPBE": 2.67}, {"member": "Si-terminated CoSi2(111)", "note": "3:3 cells of CoSi2:NiSi2, with their closest rows 0° apart and strains of up to 0.7%.", "r²SCAN": 3.03, "PBEsol": 3.11, "RPBE": 2.32}, {"member": "W(110)", "note": "15:8 cells of W:NiSi2, with their closest rows 5° apart and strains of up to 2.0%.", "r²SCAN": 3.24, "PBEsol": 3.48, "RPBE": 2.78}, {"member": "WSi2(110)", "note": "4:3 cells of NiSi2:WSi2, with their closest rows 0° apart and strains of up to 1.6%.", "r²SCAN": 2.16, "PBEsol": 2.44, "RPBE": 1.82}]}]}